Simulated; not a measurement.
{"formula": "MgSeO4", "space_group": "Pnma", "property": "dielectric response", "method": {"name": "r²SCAN perturbation theory, at 0 K", "program": "dft", "known_error": "In our tests against measurements, in r²SCAN, electronic permittivities of main-group and closed-shell compounds were typically 4% too high (65 crystals), and static ones under 20 were 4% off (85, mostly measured at room temperature)."}, "notes": ["The indices and the reflectance, at normal incidence, hold well below the gap and above the vibrations, and the polarisability is by Clausius and Mossotti's relation. A single permittivity is a mean over directions, and the single index and the reflectance follow from the mean electronic permittivity. The principal indices are listed lowest first, and the birefringence is their spread.", "Tensors have x along a and y in the plane of a and b, and a Born tensor is that of the atom at its site's listed position, with a row for each direction of the field. An element's sites are numbered in the structure's order.", "The listed frequencies are harmonic, at Γ and transverse, with each degenerate set given once. Stability away from Γ wasn't calculated.", "The remaining notes are on the crystal's structure and ground state.", "The gap in r²SCAN is typically 20 to 30% too narrow, by our tests."], "structure": {"cell": {"a": 9.035, "b": 6.712, "c": 4.918}, "sites": [["Mg", "4a", 0, 0, 0], ["Se", "4c", 0.1808, 0.25, 0.4756], ["O", "4c", 0.1219, 0.25, 0.7941], ["O", "4c", 0.3644, 0.25, 0.4444], ["O", "8d", 0.1247, 0.0467, 0.3281]], "relaxed_in": "r²SCAN", "starting_structure": "a calculated one from the Materials Project"}, "values": {"static_permittivity": 7.72, "electronic_permittivity": 2.78, "ionic_permittivity": 4.94, "refractive_index": 1.67, "principal_refractive_indices": [1.661, 1.67, 1.674], "birefringence": 0.013, "reflectance_below_the_gap": 0.063, "electronic_polarisability_Å3_per_formula_unit": 6.64, "static_permittivity_tensor": [[8.5, 0, 0], [0, 7.43, 0], [0, 0, 7.23]], "electronic_permittivity_tensor": [[2.79, 0, 0], [0, 2.76, 0], [0, 0, 2.8]], "born_charges_e": [{"site": "Mg", "mean": 2.35, "tensor": [[2.47, -0.29, 0.03], [0.26, 2.2, 0.31], [0.04, -0.45, 2.36]]}, {"site": "Se", "mean": 3.47, "tensor": [[3.44, 0, -0.11], [0, 3.45, 0], [0.3, 0, 3.53]]}, {"site": "O1", "mean": -1.49, "tensor": [[-1.21, 0, 0.57], [0, -1.27, 0], [0.48, 0, -1.99]]}, {"site": "O2", "mean": -1.57, "tensor": [[-2.34, 0, 0.06], [0, -1.38, 0], [-0.09, 0, -0.99]]}, {"site": "O3", "mean": -1.38, "tensor": [[-1.18, -0.23, -0.28], [-0.29, -1.51, -0.46], [-0.33, -0.37, -1.45]]}], "infrared_active_frequencies_cm-1": [67, 119, 137, 181, 185, 188, 193, 235, 240, 266, 296, 311, 347, 353, 382, 382, 395, 422, 430, 434, 455, 500, 520, 815, 817, 841, 859, 924, 934, 934], "permittivity_that_each_adds": [0.05, 0.78, 0.14, 0.01, 1.12, 0.16, 0.0, 0.04, 0.91, 0.05, 0.0, 0.31, 0.0, 0.08, 0.19, 0.03, 0.02, 0.15, 0.0, 0.09, 0.11, 0.08, 0.18, 0.16, 0.06, 0.0, 0.04, 0.06, 0.02, 0.1], "other_optical_frequencies_cm-1": [100, 104, 124, 129, 131, 151, 160, 173, 175, 182, 203, 232, 233, 235, 260, 274, 289, 331, 363, 369, 401, 402, 407, 409, 420, 421, 439, 492, 530, 559, 808, 818, 833, 885, 912, 943, 946, 947, 963], "highest_polar_longitudinal_frequency_cm-1": 990}, "ground_state": {"method": "r²SCAN", "program": "dft", "energy_above_hull_meV_per_atom": 0, "magnetic_order": "none"}, "notes_on_the_results": {"notes": ["Of the 4.94 that the ions add to the mean permittivity, 1.12 comes from the vibration at 185 cm⁻¹ (kinetic energy 74% Mg and 26% O), 0.91 from that at 240 cm⁻¹ (88% Mg and 12% O) and 0.78 from that at 119 cm⁻¹ (94% Mg). The polar vibrations' mean frequency, weighted by what each adds and taken over inverse squares, is 196 cm⁻¹. That leaves out those under 119 cm⁻¹, which together add only 0.05.", "The lowest optical vibration's kinetic energy is 45% O, 41% Se and 14% Mg, and the highest one's 79% O and 21% Se.", "The structure's symmetry forbids piezoelectricity."]}, "run_times": {"this_property": ["r²SCAN DFPT Γ-point phonons, permittivity and Born charges with their ground state (24 atoms, 36 k-points, further k-points of its own for the field's response): 57 s on 16 vCPUs (AMD EPYC)."]}}